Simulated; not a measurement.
{"formula": "C2H5O6P", "space_group": "P2_1/c", "property": "relaxed structure and formation energy", "method": {"name": "r²SCAN+rVV10", "program": "dft", "known_error": "On molecular and organic crystals with hydrogen in our tests, none with a Hubbard U, it put 14 formation energies 0.1 eV per atom below their measured enthalpies, and made volumes 5% too small, on average. Its competing phases and elements may have used any of our builds. Put on one zero, their energies agreed within 0.13 meV per atom in nine of ten, but about one magnetic run in fifty ended in another state."}, "notes": ["The hull is built from a list of measured and predicted phases of these elements, in the same method. Most of those were relaxed by a learned potential and then loosely by DFT, which in a few left the potential's cell as it was.", "The formation energy leaves out zero-point energy, which matters with so much hydrogen.", "The cohesive energy is relative to free atoms, and not to free molecules.", "An organic compound can lie far above the hull and still keep, since its bonds change only over high barriers.", "The groups are judged by their atoms' distances, and leave out bonds to metals.", "A label such as C1 counts that element's sites, in the structure's order.", "The formation energy is relative to graphite, H₂ molecules, black P (measured enthalpies usually start from red P or else from white P, which lies higher) and O₂ molecules.", "Our list of phases has no other structure of this formula, so none was compared.", "In a crystal of molecules, the gap in r²SCAN+rVV10 was typically 35 to 45% narrower than by G₀W₀ in our tests."], "structure": {"cell": {"a": 14.605, "b": 4.647, "c": 8.045, "beta": 104.58}, "sites": [["C", "4e", 0.1166, 0.1658, 0.1103], ["C", "4e", 0.2074, 0.1737, 0.6834], ["H", "4e", 0.0164, 0.6888, 0.4145], ["H", "4e", 0.2008, -0.0392, 0.6238], ["H", "4e", 0.218, 0.1427, 0.8215], ["H", "4e", 0.3487, 0.7085, 1.0079], ["H", "4e", 0.4889, 0.2103, 0.855], ["P", "4e", 0.3632, 0.0182, 0.2781], ["O", "4e", 0.0439, 0.2113, 0.6483], ["O", "4e", 0.1129, 0.5507, 0.5216], ["O", "4e", 0.2841, 0.1804, 0.1409], ["O", "4e", 0.3084, 0.6338, 0.8942], ["O", "4e", 0.4111, 0.6779, 0.6786], ["O", "4e", 0.4306, 0.2363, 0.3934]], "relaxed_in": "r²SCAN+rVV10", "before_relaxation": {"source": "a measured one from the Crystallography Open Database", "space_group": "P2_1/c", "cell": {"a": 14.86, "b": 4.85, "c": 8.221, "beta": 105.58}, "sites": [["C", "4e", 0.119, 0.156, 0.1076], ["C", "4e", 0.2091, 0.1921, 0.6771], ["H", "4e", 0.003, 0.698, 0.408], ["H", "4e", 0.2006, 0.008, 0.631], ["H", "4e", 0.2184, 0.17, 0.792], ["H", "4e", 0.3424, 0.699, 0.96], ["H", "4e", 0.4821, 0.225, 0.845], ["P", "4e", 0.3629, 0.0117, 0.263], ["O", "4e", 0.0491, 0.2236, 0.6465], ["O", "4e", 0.113, 0.5515, 0.5227], ["O", "4e", 0.2835, 0.1699, 0.1323], ["O", "4e", 0.3109, 0.6376, 0.8762], ["O", "4e", 0.409, 0.6694, 0.6638], ["O", "4e", 0.4291, 0.22, 0.3774]]}}, "values": {"formation_energy_eV_per_atom": -1.218, "energy_above_hull_meV_per_atom": 102, "cohesive_energy_eV_per_atom": 4.63, "band_gap_eV": 5.73, "gap_is_direct": true, "least_direct_gap_eV": 5.73, "density_g_per_cm3": 1.96, "volume_Å3_per_atom": 9.44, "magnetic_order": "none", "covalent_groups_of_non_metals_per_formula_unit": {"C2H5O6P": 1}, "dimensions_of_bonding": 0, "is_polar": false, "nearest_neighbours_Å": {"H–O": 1.01, "C–H": 1.09, "C–O": 1.23, "P–O": 1.5}, "neighbours": {"C1": "2 O at 1.23 and 1.31 Å (125° apart) and 1 C at 1.51 Å", "C2": "2 H at 1.09 Å (108° apart), 1 O at 1.42 Å and 1 C at 1.51 Å (O–C–C 110°)", "H1, H4 and H5": "1 O at 1.01 to 1.02 Å, facing 1 O at 1.54 to 1.59 Å (O–H···O 168 to 179°)", "H2 and H3": "1 C at 1.09 Å", "P": "4 O (1 at 1.50, 2 at 1.55 and 1 at 1.57 Å)", "O1": "1 H at 1.01 Å and 1 C at 1.31 Å", "O2": "1 C at 1.23 Å", "O3": "1 C at 1.42 Å and 1 P at 1.57 Å (C–O–P 123°)", "O4 and O6": "1 H at 1.01 to 1.02 Å and 1 P at 1.55 Å", "O5": "1 P at 1.50 Å"}, "lowest_mixture_of_other_formulas": [{"formula": "(H3PO4)2·H2O", "space_group": "P2_1/c", "share_of_atoms": 0.679, "formation_energy_eV_per_atom": -1.559, "structure_is_from": "the Materials Project"}, {"formula": "CO2", "space_group": "Pa-3", "share_of_atoms": 0.107, "formation_energy_eV_per_atom": -1.384, "structure_is_from": "the Materials Project"}, {"formula": "H2O", "space_group": "R-3", "share_of_atoms": 0.107, "formation_energy_eV_per_atom": -1.067, "structure_is_from": "the Materials Project"}, {"formula": "C", "share_of_atoms": 0.107}], "energy_above_that_mixture_meV_per_atom": 102}, "measured": ["Measured at an unlisted temperature: a = 14.860 Å, b = 4.850 Å, c = 8.221 Å and β = 105.58° (Lis, Acta Crystallographica C, 1993; COD 2001769). The relaxed volume is 7.4% smaller. In the measured cell, the relaxed fractional coordinates put every atom but H within 0.17 Å of its measured place, and every H within 0.39 Å. A measured place of H is often rough, above all where it was found with X-rays, which hardly see H and put it too near the atom that it is bonded to.", "Measured: volume 10.19 Å³/atom (diffraction)."], "notes_on_the_results": {"notes": ["DFT reaches this structure both by itself and after a learned potential has taken the relaxation's first steps. No distortion of lower symmetry was looked for, except any that an order of spins or orbitals brings, so the crystal may be unstable against one.", "Its volume ends 7% smaller than in the measured structure from which it began. The calculation leaves out thermal and zero-point expansion.", "The strongest bonds, judged by their lengths, form separate C₂H₅PO₆ groups, and the shortest contact between those is H–O at 1.54 Å. Between atoms other than H it is O–O at 2.55 Å.", "The relaxed crystal is itself among the listed phases, and the Materials Project or the COD lists a sample in its space group.", "No moments survive from a start with parallel spins.", "The band gap is direct, at a point near k = (0.08, 0.47, 0). The conduction bands are as low at the zone-boundary point k = (0.5, 0.5, 0), to within 0.01 eV. Here k is in the reciprocal axes of the conventional cell."]}, "run_times": {"relaxation_and_ground_state": ["The learned potential PET-MAD, first guess at the structure, which DFT may not use (56 atoms): 25 s on 4 vCPUs (AMD EPYC).", "r²SCAN+rVV10 single point, 2 runs (56 atoms, 18 k-points, spin-polarised): 9 to 11 s each on 16 vCPUs (AMD EPYC).", "r²SCAN+rVV10 relaxation, 4 runs (56 atoms): from 8 s (18 k-points, 3 steps) to 25 s (80 k-points, 2 steps) on 16 vCPUs, summing to 83 s.", "r²SCAN+rVV10 single point with band energies, 3 runs (56 atoms, 18 k-points): from 9 s (bands at 31 k-points) to 21 s (bands at 54 k-points) on 16 vCPUs, summing to 40 s.", "Together these used 40 vCPU-minutes."]}}